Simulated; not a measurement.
{"formula": "CoSi", "space_group": "C2/m", "property": "magnetic ground state among collinear orders", "method": {"name": "r²SCAN", "program": "dft", "known_error": "On metals of V to Ni other than oxides and halides in our tests, it told rightly whether a magnet has a net moment or is an antiferromagnet in 82 of 96, made strong magnets' net moments 14% too large on average, and gave moments to 13 of 22 that have no magnetic order. Its competing phases and elements may have used any of our builds. Put on one zero, their energies agreed within 0.13 meV per atom in nine of ten, but about one magnetic run in fifty ended in another state."}, "notes": ["The moments are spins alone, and a site's is that within a sphere whose radius is about 0.4 of its atom's shortest bond.", "r²SCAN puts the magnetic metals Cr, Fe and Co too low in energy beside many of their compounds, so one that has been made can seem unstable, most of all where that element is among its competing phases.", "Plain r²SCAN's moments in the antiferromagnetic metals that we tested were about right where the measured ones are large, but 1 to 2 μB too high where those are about 2 μB or less. Plain r²SCAN also gives moments, small or large, to many metals that have no magnetic order."], "caution": "Some of these results are doubtful; see the notes after them.", "structure": {"cell": {"a": 8.143, "b": 2.737, "c": 3.926, "beta": 104.47}, "sites": [["Co", "4i", 0.1148, 0, 0.3047], ["Si", "4i", 0.3783, 0, 0.1848]], "relaxed_in": "r²SCAN", "starting_structure": "a calculated one from the Alexandria database"}, "values": {"magnetic_order": "antiferromagnetic", "kind_of_order_is_decided_in_this_method": true, "net_moment_μB_per_formula_unit": 0.0, "site_moments_μB": {"Co": [0.44, -0.44]}, "list_of_orders": [{"order": "the ground state's order (spins opposed in none of the Co–Co pairs at 2.65 Å, none at 2.69 Å and half at 2.73 Å)", "energy_meV_per_magnetic_atom": -8.2}, {"order": "spins opposed in none of the Co–Co pairs at 2.65 Å, all at 2.69 Å and half at 2.73 Å", "energy_meV_per_magnetic_atom": -1.6}, {"order": "spins opposed in all of the Co–Co pairs at 2.65 Å, none at 2.69 Å and half at 2.73 Å", "energy_meV_per_magnetic_atom": -0.5}, {"order": "parallel spins (0.3 μB on Co)", "energy_meV_per_magnetic_atom": 0}]}, "ground_state": {"method": "r²SCAN", "program": "dft", "energy_above_hull_meV_per_atom": 90}, "notes_on_the_results": {"notes": ["By their coarse meshes of k-points, the list's energies can be several meV off.", "The crystal lies 90 meV per atom above another structure of this formula, a measured one (COD 1010036) in space group P2_13.", "Spins are parallel out to 2.70 Å, and opposed in all of the Co–Co pairs at 2.72 Å and in none at 2.74 Å. The spins form alternating (010) layers, 1.4 Å apart. DFT often gives a metal weak moments that the real one lacks, so this one's may not be real.", "This is the lowest state found from 13 collinear starts. The list's distances and energies, per Co, are from rougher runs with fewer k-points, on the structure relaxed from parallel spins. With the two compared states relaxed and with the full k-points, this state lies 9.9 meV per Co below parallel spins. The list leaves out further states, from +1.1 up."]}}